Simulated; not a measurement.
{"material": "amorphous Sc₀.₈Nd₀.₂O₁.₂₉N₀.₁₄ on 4H-SiC", "family": "amorphous insulators on GaN and silicon carbide", "design": {"channel": "4H-SiC", "host": "Sc", "guest": "Nd", "share": 0.2, "nitrogen": 0.1}, "what": "one cell of amorphous Sc₀.₈Nd₀.₂O₁.₂₉N₀.₁₄", "formula": "Nd9Sc35N6O57", "method": "Quenched from the melt with the learned potential PET-MAD, which also gave the vibrations, and relaxed with its cell in r²SCAN (our DFT code). The gap with vibrations is from one snapshot, so its difference from the gap at rest is noisy. A gap is at Γ. It passes over one filled level for every 20 anions, and up to as many empty ones that are spread over fewer than ten atoms. The optical permittivity is from r²SCAN in VASP.", "check_against_measurements": {"summary": "Barriers for holes were compared with 18 photoemission values from three groups, mostly of simple oxides on GaN. A change of insulator within one group's values was 0.63 eV off, against 1.03 eV for predicting no change, but among the metal oxides alone it was hardly better than predicting no change. Barriers for electrons failed the same check (1.6 eV off, no better than no change), and oxynitrides, the interface's own dipole and the other properties are unchecked.", "properties": {"barrier for holes": {"bar": "missed, with an error in a change of 0.63 eV, where 0.5 was allowed and predicting no change gives 1.03", "least_change_taken_as_resolved": "0.65 eV"}}, "failed": {"barrier for electrons": "an error in a change of 1.63 eV, against a bar of 0.50 and 1.60 for predicting no change"}}, "known_limit": "Against 12 measured cases on GaN and SiC, ten of this method's conduction edges were within about 0.8 eV, as often high as low. MgO's was about 3 eV too low, and that of an oxide of Al and Ti 1.5 eV too high. So a change in the barrier for electrons between insulators was no better than predicting none. Where our DFT code holds a lanthanide's 4f shell in the core, it uses pslibrary's PAW files with an added f projector. That projector was set by agreement with VASP, so a repeat in VASP isn't wholly independent.", "caveats": ["The learned potential treated Nd as La. DFT has Nd with its 4f shell in the core, so the edges leave out any 4f levels.", "By our own rule, a cell is partly crystallised if its cations' strongest Bragg peak is over half a perfect crystal's. Glassy ones have 0.15 to 0.4 of it, and some lie between.", "The hybrid's gaps of these glasses can miss those of real films by about 2 eV either way. Silica's is 9.9 eV against a measured 8.9 (Afanas'ev and Stesmans, 2000), and MgO's barriers on GaN are 2.3 eV for holes and 0.1 for electrons, against a measured 1.2 and 2.8 (Supardan and colleagues, 2019)."], "quench_ps": 13.8, "partly_crystallised": false, "gap_ev": {"r2scan": 3.477, "hse06": 4.379, "dielectric_dependent_pbe0": 4.913, "dielectric_dependent_pbe0_with_vibrations": 4.89}, "cations": {"Nd": {"anions_around": 6.556, "median_bond_angstrom": 2.417}, "Sc": {"anions_around": 5.6, "median_bond_angstrom": 2.112}}, "largest_force_left_ev_angstrom": 0.05, "structure_from_learned_potential": {"lattice_angstrom": [[11.384, 0.0, 0.0], [0.0, 11.384, 0.0], [0.0, 0.0, 11.384]], "sites_fractional": [["O", 0.0762, 0.4047, 0.7971], ["O", 0.9274, 0.4647, 0.2134], ["O", 0.6262, 0.5865, 0.6384], ["Sc", 0.252, 0.3082, 0.2624], ["O", 0.8047, 0.7024, 0.3398], ["O", 0.0908, 0.6235, 0.5841], ["Sc", 0.9212, 0.2913, 0.8315], ["Sc", 0.8071, 0.0555, 0.356], ["Sc", 0.3191, 0.7759, 0.806], ["O", 0.4208, 0.3086, 0.1926], ["Sc", 0.7704, 0.5417, 0.2562], ["O", 0.6746, 0.9231, 0.3541], ["N", 0.5589, 0.5892, 0.3926], ["Sc", 0.9368, 0.3518, 0.364], ["Sc", 0.2063, 0.5322, 0.4677], ["O", 0.5969, 0.8909, 0.0347], ["Sc", 0.2967, 0.5763, 0.0189], ["Sc", 0.4401, 0.2281, 0.0342], ["O", 0.8149, 0.4683, 0.4223], ["O", 0.5748, 0.3577, 0.6436], ["Nd", 0.5982, 0.8142, 0.73], ["Sc", 0.6287, 0.2526, 0.2673], ["Sc", 0.4333, 0.9216, 0.9681], ["O", 0.9367, 0.8461, 0.6371], ["O", 0.2959, 0.476, 0.3175], ["O", 0.2498, 0.9356, 0.9675], ["Sc", 0.7042, 0.3688, 0.0179], ["O", 0.2585, 0.0474, 0.5509], ["O", 0.1808, 0.6696, 0.8814], ["N", 0.1316, 0.4616, 0.0539], ["Nd", 0.7557, 0.5459, 0.7938], ["O", 0.3642, 0.4738, 0.5753], ["O", 0.5661, 0.8096, 0.5292], ["O", 0.4136, 0.7368, 0.9627], ["Sc", 0.5709, 0.9889, 0.4794], ["O", 0.8842, 0.4201, 0.9659], ["Nd", 0.8345, 0.8285, 0.1496], ["N", 0.9453, 0.6214, 0.7772], ["O", 0.7267, 0.7368, 0.8616], ["Nd", 0.1279, 0.2001, 0.5814], ["O", 0.6598, 0.4208, 0.1867], ["O", 0.3383, 0.4205, 0.9238], ["O", 0.0459, 0.8798, 0.8535], ["Sc", 0.4643, 0.6364, 0.5431], ["Sc", 0.6353, 0.7496, 0.3704], ["Nd", 0.4582, 0.4732, 0.773], ["Nd", 0.6558, 0.1914, 0.7015], ["O", 0.9191, 0.9212, 0.3168], ["O", 0.311, 0.6912, 0.4745], ["O", 0.5326, 0.1031, 0.3343], ["Sc", 0.2692, 0.8711, 0.5212], ["O", 0.806, 0.2308, 0.3196], ["Sc", 0.0887, 0.0657, 0.8537], ["Sc", 0.4423, 0.3161, 0.5206], ["O", 0.0698, 0.2853, 0.2542], ["O", 0.2159, 0.8287, 0.6784], ["O", 0.8635, 0.9314, 0.9839], ["Sc", 0.8845, 0.0137, 0.6201], ["N", 0.4348, 0.9263, 0.79], ["O", 0.5227, 0.7954, 0.2275], ["O", 0.6082, 0.4682, 0.9195], ["O", 0.9798, 0.0848, 0.4708], ["Sc", 0.0009, 0.4825, 0.6546], ["Nd", 0.7149, 0.0627, 0.9751], ["O", 0.7593, 0.9726, 0.761], ["O", 0.6158, 0.2243, 0.0764], ["O", 0.2563, 0.2151, 0.0487], ["O", 0.4005, 0.922, 0.405], ["Sc", 0.2415, 0.0531, 0.1072], ["O", 0.9702, 0.1271, 0.7305], ["Nd", 0.9741, 0.745, 0.445], ["Sc", 0.8649, 0.8432, 0.8351], ["O", 0.4824, 0.1285, 0.5826], ["O", 0.4896, 0.1761, 0.849], ["Sc", 0.355, 0.0932, 0.4022], ["O", 0.7159, 0.6581, 0.1292], ["N", 0.2166, 0.1683, 0.7802], ["O", 0.066, 0.3935, 0.5034], ["Sc", 0.1967, 0.3111, 0.9057], ["Sc", 0.6581, 0.4653, 0.4999], ["O", 0.758, 0.2412, 0.8793], ["O", 0.4259, 0.0501, 0.0984], ["Sc", 0.3762, 0.0876, 0.7339], ["O", 0.1014, 0.6203, 0.3443], ["Sc", 0.5676, 0.9723, 0.2099], ["O", 0.2085, 0.6961, 0.1233], ["O", 0.4284, 0.674, 0.7211], ["O", 0.7343, 0.0343, 0.1782], ["O", 0.2312, 0.0977, 0.2786], ["O", 0.4324, 0.5866, 0.1392], ["Sc", 0.0293, 0.5544, 0.9193], ["Sc", 0.0774, 0.9997, 0.32], ["Sc", 0.4806, 0.4657, 0.2725], ["Sc", 0.1172, 0.8182, 0.0152], ["O", 0.0972, 0.9463, 0.1446], ["Nd", 0.3317, 0.7307, 0.279], ["O", 0.7338, 0.0628, 0.5325], ["Sc", 0.0706, 0.5857, 0.1777], ["O", 0.2927, 0.26, 0.4363], ["O", 0.0336, 0.2122, 0.9563], ["O", 0.1453, 0.8642, 0.3991], ["Sc", 0.0702, 0.7426, 0.7231], ["Sc", 0.0078, 0.3416, 0.0967], ["O", 0.8559, 0.3822, 0.69], ["Sc", 0.5588, 0.7035, 0.0743], ["N", 0.5583, 0.3495, 0.3995], ["O", 0.9852, 0.6908, 0.057]]}, "structure_after_r2scan": {"lattice_angstrom": [[11.413, -0.098, 0.037], [-0.098, 11.215, -0.145], [0.037, -0.145, 11.349]], "sites_fractional": [["O", 0.0698, 0.4055, 0.7927], ["O", 0.9277, 0.4633, 0.2135], ["O", 0.6283, 0.5918, 0.645], ["Sc", 0.2568, 0.3074, 0.2633], ["O", 0.814, 0.7026, 0.3456], ["O", 0.0886, 0.6228, 0.585], ["Sc", 0.9192, 0.2885, 0.8283], ["Sc", 0.8097, 0.0571, 0.3606], ["Sc", 0.3168, 0.7769, 0.8025], ["O", 0.4247, 0.307, 0.1925], ["Sc", 0.7747, 0.5403, 0.2627], ["O", 0.675, 0.9246, 0.3499], ["N", 0.5669, 0.5885, 0.3923], ["Sc", 0.9426, 0.3525, 0.3659], ["Sc", 0.2089, 0.5303, 0.4709], ["O", 0.5928, 0.8979, 0.0289], ["Sc", 0.295, 0.584, 0.0142], ["Sc", 0.4431, 0.222, 0.0334], ["O", 0.8215, 0.4718, 0.4281], ["O", 0.5786, 0.3597, 0.6462], ["Nd", 0.5984, 0.8091, 0.7295], ["Sc", 0.6334, 0.2515, 0.2679], ["Sc", 0.4302, 0.9239, 0.9645], ["O", 0.9403, 0.8443, 0.6295], ["O", 0.3032, 0.4803, 0.3176], ["O", 0.2464, 0.9374, 0.9622], ["Sc", 0.7035, 0.3617, 0.0146], ["O", 0.2575, 0.0491, 0.5499], ["O", 0.1741, 0.6749, 0.8816], ["N", 0.1289, 0.463, 0.0493], ["Nd", 0.7515, 0.5396, 0.7961], ["O", 0.3716, 0.4738, 0.5763], ["O", 0.5714, 0.8088, 0.5274], ["O", 0.4091, 0.7375, 0.9606], ["Sc", 0.5696, 0.9848, 0.4787], ["O", 0.8791, 0.4208, 0.9631], ["Nd", 0.8425, 0.8312, 0.158], ["N", 0.9374, 0.6283, 0.7813], ["O", 0.7133, 0.7279, 0.8703], ["Nd", 0.1274, 0.1998, 0.5842], ["O", 0.6625, 0.4201, 0.1842], ["O", 0.3314, 0.4349, 0.9105], ["O", 0.0402, 0.8809, 0.8529], ["Sc", 0.4689, 0.6395, 0.5405], ["Sc", 0.64, 0.7479, 0.3532], ["Nd", 0.4618, 0.4795, 0.7692], ["Nd", 0.6483, 0.1896, 0.7052], ["O", 0.9215, 0.9202, 0.3242], ["O", 0.313, 0.6896, 0.4778], ["O", 0.5324, 0.1038, 0.3331], ["Sc", 0.2675, 0.8702, 0.5197], ["O", 0.8089, 0.2326, 0.3233], ["Sc", 0.0875, 0.0656, 0.852], ["Sc", 0.4465, 0.3154, 0.522], ["O", 0.0741, 0.2879, 0.2521], ["O", 0.2145, 0.8356, 0.6801], ["O", 0.8643, 0.9209, 0.9859], ["Sc", 0.8819, 0.0108, 0.6227], ["N", 0.4381, 0.9255, 0.7857], ["O", 0.5124, 0.8022, 0.2223], ["O", 0.6077, 0.4603, 0.9186], ["O", 0.982, 0.0901, 0.4727], ["Sc", 0.9942, 0.4818, 0.6521], ["Nd", 0.7226, 0.053, 0.9747], ["O", 0.758, 0.9624, 0.7641], ["O", 0.6176, 0.2129, 0.0769], ["O", 0.2575, 0.2203, 0.047], ["O", 0.4011, 0.9193, 0.4093], ["Sc", 0.2374, 0.0565, 0.105], ["O", 0.9714, 0.1273, 0.7288], ["Nd", 0.9807, 0.7438, 0.4453], ["Sc", 0.8598, 0.8281, 0.8382], ["O", 0.4812, 0.1284, 0.5811], ["O", 0.4871, 0.1765, 0.8473], ["Sc", 0.3566, 0.0928, 0.4022], ["O", 0.7028, 0.6746, 0.1573], ["N", 0.2158, 0.1694, 0.7797], ["O", 0.0673, 0.388, 0.5071], ["Sc", 0.1963, 0.3172, 0.9045], ["Sc", 0.6632, 0.4666, 0.5044], ["O", 0.7573, 0.2313, 0.877], ["O", 0.4198, 0.0506, 0.0995], ["Sc", 0.3727, 0.0853, 0.7289], ["O", 0.1046, 0.6105, 0.3475], ["Sc", 0.5696, 0.9765, 0.2046], ["O", 0.2069, 0.7033, 0.1261], ["O", 0.428, 0.6742, 0.7193], ["O", 0.7433, 0.033, 0.1787], ["O", 0.2337, 0.0986, 0.2785], ["O", 0.4326, 0.5876, 0.1356], ["Sc", 0.0231, 0.555, 0.9188], ["Sc", 0.0797, 0.0008, 0.3223], ["Sc", 0.4866, 0.4663, 0.2681], ["Sc", 0.1127, 0.8197, 0.0129], ["O", 0.0902, 0.951, 0.1432], ["Nd", 0.3331, 0.722, 0.2806], ["O", 0.7325, 0.0641, 0.5386], ["Sc", 0.0716, 0.5873, 0.1784], ["O", 0.2942, 0.2625, 0.4383], ["O", 0.0304, 0.2125, 0.955], ["O", 0.1478, 0.8607, 0.3932], ["Sc", 0.0679, 0.7465, 0.7222], ["Sc", 0.0077, 0.3391, 0.0969], ["O", 0.8491, 0.3796, 0.6895], ["Sc", 0.5571, 0.7084, 0.0702], ["N", 0.563, 0.3509, 0.4004], ["O", 0.9813, 0.6911, 0.0628]]}, "run_times": ["r²SCAN and HSE06 on the channel's crystal in our DFT code (8 atoms): 8 s on 16 vCPUs (Intel Xeon).", "melt, quench and vibrations of the glass with PET-MAD, 6 runs (107 atoms): 1,344 to 2,649 s each on 4 vCPUs (AMD EPYC, Intel Xeon).", "r²SCAN relaxation of the glass in our DFT code, 6 runs (107 atoms): 160 to 1,058 s each on 16 vCPUs (AMD EPYC, Intel Xeon).", "levels of the glass in our DFT code, once with HSE06 and twice with dielectric-dependent PBE0, 6 runs (107 atoms): 272 to 706 s each on 16 vCPUs (AMD EPYC, Intel Xeon).", "melt and quench of the insulator on the channel with PET-MAD, 10 runs (279 atoms): 768 to 2,705 s each on 16 vCPUs (AMD EPYC, Intel Xeon).", "r²SCAN relaxation of the stack in our DFT code, 10 runs (375 atoms): 224 to 622 s each on 16 vCPUs (AMD EPYC, Intel Xeon)."]}